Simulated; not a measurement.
{"formula": "AgGaSiSe4", "space_group": "I-4", "property": "point defect", "of": {"defect": "Sr on Ag's site"}, "method": {"name": "HSE06 supercell at one k-point, with the atoms held where r²SCAN+rVV10 left them after a search in PBEsol, and corrected for its size", "program": "VASP 6.6.1, with our DFT code for the band gap and the permittivities, and pydefect 0.10.1 for the correction"}, "notes": ["Charges from +1 to −1 were calculated, in a supercell of 56 atoms whose images lie 11.5 Å apart. There, at one mean-value k-point, away from Γ, VASP relaxed twelve defect structures with PBEsol, and then, with r²SCAN+rVV10, the best at each charge that the defect held. A relaxation stops, often at its first step in the second functional, once it is predicted to gain under 4 meV more in the first or 8 meV in the second, and that gain is counted. One that runs out of steps may have up to 50 meV left. The size correction (after Kumagai and Oba) uses a static permittivity of 9.3 to 10.0 by axis.", "This Sr has its usual valence at a charge of +1, so at −1 the last electrons may be trapped on the host's atoms beside it. Only the nearest neighbours are listed, so longer bonds may be left out.", "The remaining notes are on the crystal's structure and ground state.", "r²SCAN+rVV10 puts Cu's and Ag's filled d levels too high, so such a compound's gap is typically 0.6 to 1.1 eV too narrow, and can close."], "caution": "Some of these results are doubtful; see the notes after them.", "structure": {"cell": {"a": 5.749, "c": 10.253}, "sites": [["Ag", "2a", 0, 0, 0], ["Ga", "2c", 0, 0.5, 0.25], ["Si", "2b", 0, 0, 0.5], ["Se", "8g", 0.2146, 0.2336, 0.6346]], "relaxed_in": "r²SCAN+rVV10", "starting_structure": "a guess, made by putting other elements into a structure that a learned potential had relaxed, and scaling its cell"}, "values": {"host_band_gap_eV": 2.64, "stable_charges": [1, -1], "transition_levels": [{"charges": "+1/-1", "above_valence_band_eV": 2.12, "below_conduction_band_eV": 0.52}]}, "ground_state": {"method": "r²SCAN+rVV10", "program": "our DFT code", "energy_above_hull_meV_per_atom": 0, "magnetic_order": "none"}, "notes_on_the_results": {"notes": ["VASP then ran HSE06 on four of the defect's structures and on the perfect cell, with the atoms held. Those are the states that were stable in r²SCAN or might become so, and the hybrid hasn't tested any other charge. The valence-band top is the perfect cell's highest level, moved by r²SCAN's step from its k-point to the true top, and the gap of 2.6 eV is HSE06's by our DFT code.", "As the Fermi level rises through the gap, the defect's charge goes from +1 to −1. (+1/−1) lies 2.12 eV above the valence-band top and 0.52 eV below the conduction-band bottom. It takes more than one electron at once (negative U), and there the charge 0 lies 0.23 eV higher.", "Counting from the valence-band top, the study from r²SCAN+rVV10's energies, in the same gap, has (+1/−1) at 2.02 eV.", "At a charge of +1, it has 4 Se at 2.85 to 2.95 Å, where Ag had 4 Se at 2.63 Å, and lies 0.3 Å off the site. At a charge of −1, it has 5 Se at 2.83 to 3.26 Å and 1 Ga at 3.07 Å, where Ag had 4 Se at 2.63 Å, and lies 0.8 Å off the site, and one Se atom has moved 0.9 Å away from the defect's site.", "HSE06 often makes so wide a gap too narrow, by a few tenths of an eV or, in the widest, by over 2 eV, so levels may lie further from one edge or both than is given, and one just inside the true gap may be missed."], "on_the_method": {"known_error": "Twenty donors' levels were 0.13 eV from measured ones on average, but the eight deeper than 0.1 eV were 0.3 off and the worst 1.2."}}, "run_times": {"this_property": ["Our DFT code, r²SCAN single point, 2 runs (7 atoms): 9 s (4×4×4 k-mesh) and 13 s (245 k-points) on 4 vCPUs (AMD EPYC).", "Our DFT code, r²SCAN single point with band energies, 2 runs (7 atoms, 4×4×4 k-mesh): 8 s (bands at 13 k-points) and 14 s (bands at 63 k-points) on 4 vCPUs (AMD EPYC).", "Our DFT code, HSE06 single point with band energies (7 atoms, 4×4×4 k-mesh, bands at 3 k-points): 2.2 min on 16 vCPUs (Intel Xeon).", "Our DFT code, r²SCAN single point with band energies (7 atoms, 5×5×5 k-mesh, bands at 4 k-points): 14 s on 4 vCPUs (Intel Xeon).", "Our DFT code, r²SCAN DFPT Γ-point phonons, permittivity and Born charges with their ground state (7 atoms, 5×5×5 k-mesh, further k-points of its own for the field's response): 51 s on 16 vCPUs (Intel Xeon).", "pydefect, finite-size charge corrections, 23 runs: 2 to 3 s each on 4 vCPUs, summing to 49 s.", "Its runs, timed or not, include those on the perfect crystal, and the semilocal search for the defect's structures."]}}